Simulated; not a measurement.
{"material": "amorphous SiO₂/largely crystalline HfO₂ with an oxide layer of 75% Al and 25% Sc", "family": "dipole layers between amorphous silica and largely crystalline hafnia", "design": {"dopant": "Sc", "codopant": "Al", "share": 75}, "added_cations_1e14_per_cm2": {"Al": 5.44, "Sc": 1.81}, "method": "Learned potentials made this structure. NEP89 quenched the two films, and PET-MAD relaxed them, and then, with every mass set to 25 u, melted the middle of the stack at 5000 K, held it at 3200 K for 4.5 ps, cooled it to 1400 K in 9 ps and then to 100 K, and relaxed it. r²SCAN at 500 eV (PAW, Γ point, dipole correction) then relaxed it for up to 12 steps, towards 0.12 eV/Å. Atoms tagged 0 stayed where the potentials put them, and those tagged 2 moved as one body. The undoped stacks' and crystalline oxides' values were calculated beforehand in the DFT code, with the same PAW files. A threshold shift is the vacuum step of a blank, which is the same stack with a layer of HfO₂, less this stack's.", "check_against_measurements": "This method missed its check: for six elements, differences between mean shifts were 0.32 V off, where 0.25 was allowed and predicting no change gives 0.44. That supports a large change's direction, and not its size. The other quantities are unchecked. Measured with Al alone, in other stacks: +40 mV for each 10¹⁴/cm² (Suarez-Segovia et al., IEEE Electron Device Letters), and +0.12 V for 0.56 nm of its oxide (Zheng et al., IEEE Transactions on Electron Devices, 2022). Measured with Sc alone, in other stacks: −0.05 V for a whole film of its oxide, with fixed charge taken out (Adachi et al., ECS Transactions 11(4), 157, 2007).", "limits": "There is no silicon channel, gate metal or fixed charge, and the layer was put at the interface by hand. The potentials have no explicit long-range electrostatics. PET-MAD's energies favour large dipoles more than r²SCAN's do, so it probably exaggerates differences between layers. The slab's free faces can set its gap. The melt's height is fixed by an assumed volume for each oxide, which the added thickness mostly repeats.", "note": "This is one small glass. Its step scatters from glass to glass by 0.6 to 1.2 V, depending on the layer, so only the mean of many is a prediction. A state's shares are as the DFT code divides it among the atoms, and another division would give other shares.", "zero_of_the_shifts": "The blank only adds HfO₂ to HfO₂, which should shift nothing, yet its vacuum step lies 0.26 ± 0.05 V from that of the stack with no layer, for an unknown cause. So the zero of these shifts is unsure by about that much, and those from the blank were mostly more negative than the measured ones.", "threshold_shift_of_all_cells_V": {"mean": 0.098, "standard_error": 0.076, "cells": 128, "mean_from_the_stack_with_no_layer": 0.363}, "r2SCAN": {"vacuum_step_hafnia_less_silica_eV": -1.929, "slab_gap_eV": 4.004, "highest_filled_state_shares": {"O": 0.94, "Si": 0.02, "Hf": 0.01, "Al": 0.01, "Sc": 0.02}, "lowest_empty_state_shares": {"O": 0.39, "Si": 0.0, "Hf": 0.6, "Al": 0.01, "Sc": 0.0}, "threshold_shift_V": 1.013, "largest_force_left_eV_per_angstrom": 0.111, "dopants": {"Al": {"effective_coordination_number": 4.09, "oxygen_bond_angstrom": 1.779, "share_of_its_oxygens_on_Si": 0.38, "share_of_its_oxygens_on_Hf": 0.62}, "Sc": {"effective_coordination_number": 4.31, "oxygen_bond_angstrom": 2.064, "share_of_its_oxygens_on_Si": 0.73, "share_of_its_oxygens_on_Hf": 0.55}}, "Si_O_Si_bridges": 40, "oxygens_on_one_Si": 16, "O_O_bonds": 0}, "structure_from_the_learned_potentials": {"cell_angstrom": [10.5, 10.5, 29.0], "elements": "O O O O O O O O O O Si O O Si O Si O Si Si Si O O Si O Si Si O O O O O O O O O Si Si Si Si O O O O Si Si Si Si O O O O O O Si O Si Si Si O Si Si O O O Si O O O O O O O O O Hf O O Hf O O O O Hf Hf O Hf Hf O O O O O O O Hf Hf Hf O O O Hf O O O O Hf O O O O O Hf Hf O O O O Hf O O O Hf Hf O O Hf Hf O O O Hf O Hf O O Hf Hf O Hf O Hf O O O O O O O O O O Al Al O O Sc O Al Al O Al Sc O Al", "tags": "11111101011001100110110011000111111010000000110010101101010001010100000021221212222211112112111112211221111222121222221121212211222221111121221111111111111111111111", "positions_angstrom": [[4.912, 6.566, 13.662], [4.725, 8.846, 12.394], [0.26, 1.932, 11.499], [1.507, 0.438, 9.865], [9.453, 4.598, 11.45], [4.343, 3.338, 15.726], [4.453, 9.65, 6.947], [1.104, 10.221, 12.941], [8.537, 1.467, 6.499], [8.916, 6.853, 11.193], [4.101, 7.328, 12.464], [7.376, 3.233, 5.186], [0.946, 4.693, 7.188], [2.974, 2.561, 13.011], [5.76, 0.239, 10.819], [6.876, 3.673, 9.109], [5.668, 2.308, 6.711], [8.219, 9.875, 13.813], [1.536, 1.986, 10.436], [7.638, 4.477, 6.227], [7.404, 4.845, 10.055], [6.987, 2.124, 9.585], [7.037, 1.801, 5.971], [3.736, 7.984, 9.006], [5.404, 2.432, 16.487], [0.007, 10.297, 9.655], [4.227, 7.091, 6.6], [0.634, 2.072, 6.779], [2.06, 8.692, 7.081], [1.583, 4.615, 15.453], [4.38, 6.552, 11.051], [2.57, 7.545, 12.851], [9.179, 0.7, 13.41], [9.805, 3.578, 15.146], [7.807, 6.002, 13.46], [10.15, 5.696, 7.211], [9.114, 5.843, 12.526], [1.544, 3.213, 7.517], [5.978, 0.838, 9.358], [6.539, 0.26, 5.594], [0.088, 8.867, 8.913], [5.784, 6.479, 8.576], [7.687, 3.846, 7.725], [4.573, 2.698, 7.837], [6.013, 9.345, 11.562], [5.023, 7.287, 9.756], [0.469, 8.68, 7.331], [9.09, 5.178, 6.086], [6.187, 8.265, 10.359], [5.279, 3.87, 8.751], [7.215, 9.503, 12.614], [10.352, 9.984, 6.555], [2.763, 2.382, 11.39], [10.396, 0.541, 12.278], [9.738, 0.863, 8.686], [0.061, 5.037, 14.977], [5.798, 6.813, 6.969], [8.883, 5.526, 10.194], [4.536, 1.378, 8.793], [9.944, 0.983, 7.085], [3.575, 8.362, 7.417], [10.401, 5.764, 13.537], [6.461, 5.6, 6.14], [1.279, 0.1, 18.358], [6.073, 9.755, 6.81], [7.538, 0.014, 15.146], [9.519, 5.755, 8.705], [6.605, 8.215, 6.658], [3.15, 3.108, 7.176], [6.627, 10.364, 8.226], [1.504, 2.949, 9.105], [10.481, 7.232, 6.814], [4.713, 1.316, 21.997], [1.236, 2.636, 18.171], [1.211, 8.037, 23.386], [1.208, 9.291, 21.803], [10.378, 7.805, 19.751], [6.46, 5.452, 22.286], [4.425, 10.139, 17.939], [1.213, 6.565, 21.999], [6.459, 4.078, 23.756], [8.207, 9.293, 21.804], [9.96, 5.454, 22.286], [4.713, 2.785, 23.388], [3.011, 5.19, 20.11], [3.042, 1.22, 18.427], [9.993, 6.722, 18.178], [6.412, 5.218, 20.185], [8.21, 6.568, 21.996], [6.025, 5.408, 15.681], [3.091, 2.706, 19.863], [1.214, 4.04, 21.806], [4.772, 5.291, 18.189], [9.112, 2.589, 18.859], [1.387, 4.008, 19.692], [1.372, 9.048, 19.609], [4.793, 9.2, 19.682], [2.962, 1.638, 23.814], [2.96, 4.079, 23.765], [1.025, 8.178, 15.06], [7.874, 1.014, 19.55], [9.956, 1.639, 23.814], [2.963, 6.889, 23.814], [6.704, 2.725, 19.807], [3.469, 6.804, 16.368], [6.352, 6.346, 17.38], [1.6, 2.289, 13.936], [6.46, 9.329, 23.762], [8.211, 1.321, 21.988], [4.711, 6.568, 21.995], [3.092, 10.452, 20.14], [9.958, 0.203, 22.287], [4.887, 3.796, 19.679], [6.459, 6.887, 23.813], [9.961, 6.889, 23.812], [4.717, 9.292, 21.801], [4.708, 4.04, 21.805], [2.96, 0.203, 22.286], [1.25, 5.437, 18.235], [1.654, 8.0, 17.739], [1.21, 1.316, 22.003], [2.997, 6.42, 18.34], [4.712, 8.037, 23.386], [9.808, 0.398, 19.924], [2.961, 9.33, 23.755], [8.211, 2.787, 23.382], [1.168, 2.595, 15.796], [5.926, 8.125, 18.313], [8.211, 4.045, 21.8], [6.465, 1.636, 23.811], [8.21, 8.038, 23.387], [9.959, 4.081, 23.758], [6.463, 0.2, 22.286], [2.636, 1.297, 16.35], [7.539, 0.198, 17.813], [8.148, 4.226, 19.674], [6.281, 9.702, 16.737], [5.242, 0.85, 15.903], [1.211, 2.789, 23.391], [9.344, 8.255, 17.154], [2.962, 5.451, 22.291], [9.956, 9.33, 23.759], [10.009, 4.986, 20.103], [10.111, 1.38, 16.553], [9.042, 8.563, 14.166], [6.299, 10.472, 20.222], [3.147, 9.422, 15.012], [3.186, 7.893, 19.713], [8.135, 5.696, 18.165], [6.595, 7.856, 15.79], [9.968, 6.146, 16.008], [9.852, 7.897, 15.526], [6.504, 6.576, 14.45], [4.807, 2.399, 18.038], [9.76, 10.117, 11.076], [8.51, 1.911, 15.528], [3.914, 1.349, 13.529], [3.676, 0.619, 15.061], [10.444, 1.326, 18.355], [3.471, 4.065, 13.288], [1.901, 8.91, 13.68], [3.883, 5.044, 14.912], [6.977, 2.745, 16.407], [2.411, 8.208, 16.139]]}, "structure_after_r2SCAN": {"cell_angstrom": [10.5, 10.5, 29.0], "elements": "O O O O O O O O O O Si O O Si O Si O Si Si Si O O Si O Si Si O O O O O O O O O Si Si Si Si O O O O Si Si Si Si O O O O O O Si O Si Si Si O Si Si O O O Si O O O O O O O O O Hf O O Hf O O O O Hf Hf O Hf Hf O O O O O O O Hf Hf Hf O O O Hf O O O O Hf O O O O O Hf Hf O O O O Hf O O O Hf Hf O O Hf Hf O O O Hf O Hf O O Hf Hf O Hf O Hf O O O O O O O O O O Al Al O O Sc O Al Al O Al Sc O Al", "tags": "11111101011001100110110011000111111010000000110010101101010001010100000021221212222211112112111112211221111222121222221121212211222221111121221111111111111111111111", "positions_angstrom": [[5.119, 6.48, 13.59], [4.846, 8.802, 12.414], [0.391, 1.917, 11.508], [1.547, 0.427, 9.808], [9.54, 4.526, 11.368], [4.562, 3.243, 15.606], [4.453, 9.65, 6.947], [1.271, 10.164, 12.861], [8.537, 1.467, 6.499], [9.01, 6.8, 11.2], [4.248, 7.273, 12.462], [7.376, 3.233, 5.186], [0.946, 4.693, 7.188], [3.178, 2.489, 12.902], [5.791, 0.231, 10.824], [6.876, 3.673, 9.109], [5.668, 2.308, 6.711], [8.381, 9.788, 13.729], [1.622, 1.964, 10.398], [7.638, 4.477, 6.227], [7.416, 4.837, 10.065], [6.987, 2.124, 9.583], [7.037, 1.801, 5.971], [3.736, 7.984, 9.006], [5.635, 2.33, 16.344], [0.037, 10.302, 9.628], [4.227, 7.091, 6.6], [0.634, 2.072, 6.779], [2.06, 8.692, 7.081], [1.814, 4.535, 15.33], [4.455, 6.533, 11.029], [2.723, 7.445, 12.89], [9.351, 0.636, 13.396], [10.03, 3.505, 15.039], [8.029, 5.851, 13.472], [10.15, 5.696, 7.211], [9.289, 5.751, 12.477], [1.544, 3.213, 7.517], [5.978, 0.838, 9.358], [6.539, 0.26, 5.594], [0.088, 8.867, 8.913], [5.784, 6.479, 8.576], [7.687, 3.846, 7.725], [4.573, 2.698, 7.837], [6.094, 9.334, 11.538], [5.041, 7.303, 9.737], [0.469, 8.68, 7.331], [9.09, 5.178, 6.086], [6.226, 8.272, 10.318], [5.279, 3.87, 8.751], [7.341, 9.483, 12.546], [10.352, 9.984, 6.555], [2.903, 2.312, 11.294], [10.554, 0.505, 12.248], [9.738, 0.863, 8.686], [0.291, 4.955, 14.859], [5.798, 6.813, 6.969], [8.904, 5.497, 10.181], [4.536, 1.378, 8.793], [9.944, 0.983, 7.085], [3.575, 8.362, 7.417], [10.63, 5.677, 13.414], [6.461, 5.6, 6.14], [1.53, -0.016, 18.196], [6.073, 9.755, 6.81], [7.726, -0.09, 15.073], [9.519, 5.755, 8.705], [6.605, 8.215, 6.658], [3.15, 3.108, 7.176], [6.627, 10.364, 8.226], [1.504, 2.949, 9.105], [10.481, 7.232, 6.814], [4.975, 1.15, 21.868], [1.471, 2.522, 18.043], [1.473, 7.871, 23.258], [1.47, 9.125, 21.675], [10.619, 7.672, 19.635], [6.722, 5.287, 22.158], [4.656, 10.032, 17.818], [1.475, 6.4, 21.87], [6.721, 3.912, 23.628], [8.469, 9.127, 21.675], [10.222, 5.288, 22.158], [4.974, 2.62, 23.26], [3.262, 5.062, 19.985], [3.288, 1.105, 18.293], [10.224, 6.597, 18.064], [6.676, 5.061, 20.062], [8.472, 6.403, 21.868], [6.227, 5.308, 15.613], [3.34, 2.587, 19.725], [1.476, 3.874, 21.678], [5.016, 5.199, 18.086], [9.383, 2.429, 18.756], [1.638, 3.887, 19.56], [1.584, 8.947, 19.48], [5.022, 9.078, 19.56], [3.224, 1.472, 23.686], [3.222, 3.913, 23.636], [1.182, 8.172, 15.009], [8.132, 0.854, 19.439], [10.218, 1.473, 23.685], [3.224, 6.724, 23.686], [6.962, 2.574, 19.666], [3.666, 6.715, 16.25], [6.604, 6.242, 17.287], [1.823, 2.21, 13.845], [6.722, 9.164, 23.633], [8.473, 1.155, 21.86], [4.973, 6.402, 21.866], [3.33, 10.337, 20.014], [10.22, 0.037, 22.159], [5.14, 3.669, 19.54], [6.721, 6.721, 23.685], [10.222, 6.723, 23.684], [4.979, 9.126, 21.673], [4.97, 3.875, 21.677], [3.222, 0.038, 22.158], [1.499, 5.316, 18.114], [1.867, 7.889, 17.639], [1.472, 1.15, 21.875], [3.235, 6.314, 18.229], [4.974, 7.871, 23.258], [10.094, 0.231, 19.796], [3.223, 9.164, 23.627], [8.472, 2.621, 23.254], [1.399, 2.514, 15.7], [6.145, 8.009, 18.215], [8.473, 3.879, 21.672], [6.727, 1.47, 23.683], [8.472, 7.872, 23.259], [10.221, 3.915, 23.629], [6.725, 0.035, 22.157], [2.874, 1.223, 16.225], [7.762, 0.081, 17.704], [8.41, 4.069, 19.544], [6.492, 9.601, 16.631], [5.453, 0.752, 15.779], [1.472, 2.623, 23.262], [9.488, 8.116, 17.065], [3.223, 5.285, 22.163], [10.218, 9.164, 23.63], [10.263, 4.845, 19.982], [10.343, 1.28, 16.414], [9.208, 8.47, 14.054], [6.553, 10.322, 20.103], [3.334, 9.352, 14.925], [3.412, 7.781, 19.604], [8.383, 5.542, 18.049], [6.8, 7.754, 15.692], [10.221, 6.07, 15.894], [10.019, 7.82, 15.433], [6.701, 6.466, 14.384], [5.057, 2.297, 17.902], [9.844, 10.118, 11.072], [8.746, 1.814, 15.375], [4.13, 1.279, 13.403], [3.89, 0.538, 14.93], [10.689, 1.192, 18.209], [3.67, 3.996, 13.168], [2.063, 8.866, 13.625], [4.093, 4.951, 14.806], [7.208, 2.637, 16.248], [2.607, 8.12, 16.037]]}, "run_times": ["melt and quench of 2 cells with the learned potential PET-MAD, 64 runs (164 atoms): 2,439 to 7,395 s each on 4 vCPUs (AMD EPYC, Intel Xeon).", "r²SCAN relaxation, 128 runs (164 atoms): 96 to 941 s each on 16 vCPUs (AMD EPYC, Intel Xeon).", "HSE06 single point, 4 runs (164 atoms): 360 to 808 s each on 16 vCPUs (AMD EPYC, Intel Xeon)."]}